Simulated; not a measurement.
{"material": "amorphous La₇₆Ba₁₈Hf₆ oxide", "nominal_atomic_percent": {"Ba": 7.38, "Hf": 2.46, "La": 31.15, "O": 59.02}, "how_its_cells_were_made": "The learned potential PET-MAD-S 1.6 cooled 6 melts of about 100 atoms (starting temperature 3800 to 4000 K) at 84 to 87 K/ps, with its pressure corrected to DFT's, to 45% of their starting temperature, and then to 300 K in a few ps. VASP, in r²SCAN+rVV10 without spin, then relaxed each glass's atoms and volume at 0 K. Springs kept the hot anions from pairing. So fast a quench leaves more disorder than a real glass has, and the composition may really crystallise or unmix.", "cell": "Number 2 of 6. One cell's values scatter about the glass's.", "atoms_in_the_cell": {"Ba": 7, "Hf": 3, "La": 30, "O": 58}, "structure": {"method": "A learned potential's quench, last relaxed in r²SCAN+rVV10 by our DFT code.", "cubic_cell_side_angstrom": 12.029, "positions_angstrom": {"Ba": [[1.47, 2.24, 10.46], [9.3, 1.27, 0.68], [9.85, 5.11, 6.47], [4.01, 9.53, 10.68], [6.69, 2.9, 10.45], [0.1, 3.52, 1.75], [3.78, 10.77, 5.11]], "Hf": [[9.69, 9.48, 6.43], [6.42, 11.12, 1.17], [10.77, 11.44, 9.76]], "La": [[1.05, 7.22, 0.6], [7.74, 4.22, 2.82], [10.19, 7.39, 3.33], [11.79, 0.97, 7.02], [1.91, 1.25, 3.55], [10.64, 8.04, 9.42], [0.96, 11.17, 0.96], [1.16, 5.76, 8.75], [3.91, 5.17, 2.99], [7.29, 10.16, 9.26], [6.64, 7.02, 0.34], [7.29, 10.82, 4.57], [6.75, 7.2, 4.63], [10.36, 3.33, 9.24], [10.04, 1.46, 4.25], [7.89, 1.16, 7.26], [4.26, 1.62, 0.75], [1.45, 7.16, 4.95], [0.01, 10.44, 4.13], [3.91, 5.19, 11.02], [9.9, 5.7, 11.95], [4.49, 8.04, 7.34], [9.48, 9.47, 0.58], [1.64, 3.76, 5.85], [7.47, 6.36, 8.87], [4.48, 0.86, 8.15], [3.83, 8.92, 2.05], [1.43, 10.01, 7.81], [4.84, 4.52, 6.91], [5.46, 2.0, 4.79]], "O": [[5.56, 7.0, 2.63], [11.34, 9.23, 2.22], [9.64, 2.98, 2.57], [7.73, 1.25, 4.67], [10.83, 5.67, 9.3], [5.67, 0.1, 6.14], [2.09, 9.27, 0.37], [4.0, 2.31, 10.29], [6.64, 1.05, 0.61], [8.3, 11.15, 2.03], [1.03, 8.03, 9.03], [8.72, 5.73, 4.27], [1.52, 5.27, 11.12], [11.39, 5.94, 1.85], [6.1, 5.44, 10.45], [4.19, 7.29, 0.08], [8.15, 10.68, 7.06], [3.69, 10.51, 8.22], [3.21, 5.64, 5.4], [6.18, 6.38, 6.79], [11.11, 7.85, 11.66], [11.01, 11.56, 11.73], [1.88, 1.37, 0.97], [9.73, 0.92, 9.17], [9.12, 7.89, 7.58], [4.46, 4.0, 0.99], [11.32, 8.55, 5.38], [2.38, 7.16, 2.76], [11.0, 10.19, 8.04], [2.09, 3.64, 3.47], [2.15, 10.65, 3.02], [5.69, 10.35, 2.91], [7.84, 4.9, 0.71], [8.59, 8.86, 4.77], [0.64, 12.03, 9.24], [9.41, 10.02, 10.23], [10.26, 11.36, 5.42], [6.04, 2.61, 7.46], [6.88, 9.67, 11.92], [4.18, 1.2, 3.12], [0.56, 3.09, 8.12], [8.7, 7.55, 1.65], [3.51, 2.35, 6.23], [5.57, 8.96, 5.54], [1.3, 11.59, 5.93], [8.32, 4.1, 8.76], [0.2, 2.15, 5.02], [6.5, 0.29, 9.14], [9.86, 2.36, 6.59], [8.52, 7.24, 10.74], [2.49, 8.7, 6.14], [10.64, 3.31, 11.49], [5.92, 8.33, 9.12], [0.32, 5.65, 6.32], [4.45, 11.17, 0.53], [3.51, 5.65, 8.51], [11.73, 0.41, 2.77], [5.78, 4.35, 4.34]]}}, "density": {"method": "The volume that VASP's r²SCAN+rVV10 gave after the learned potential's quench.", "known_error": "It was 4% from the measured density (root mean square) in 45 oxide glasses and dense films.", "g_per_cm3": 6.29}, "thermal_conductivity": {"method": "Calculated by the harmonic theory of Allen and Feldman, in r²SCAN+rVV10 without spin, by our plane-wave PAW DFT code. That relaxed the cell's atoms again at its volume, to 0.003 eV/Å, and found its force constants by perturbation theory, at 500 eV and Γ. They were interpolated to 4×4×4 wavevectors, with the long-ranged forces of the Born charges. A mode's diffusivity sums its couplings to the others by the heat flux, and we gave that sum's delta function a Gaussian's standard deviation of 0.75 meV, which is four spacings of the lower half of the modes. The modes have Bose–Einstein statistics, and the structure is frozen at every temperature. Anharmonicity, the long free paths of sound waves, any electrons' heat and a film's interfaces are left out.", "known_error": "It usually reads low, and it failed its check on films. For about 55 bulk oxide glasses at room temperature, it gave a median 0.8 of the measured value, and 0.65 to 1.1 for eight in ten. About a quarter of those were measured as diffusivities, which we multiplied by our own heat capacities. For 19 oxide and nitride films the median was 0.8 too, but that range was 0.5 to 1.6, and it predicted the changes between one laboratory's films no better than assuming none. In–Zn and In–Ga–Zn oxides read 0.45 to 0.75, and no oxide of Hf or Zr could be checked. Other temperatures are nearly unchecked, and the cold values can be much lower still, as Si₃N₄'s was at 100 K.", "cautions": ["Some of these results are doubtful; see the notes after them."], "at_300_k_w_per_m_k": 0.704, "along_x_y_and_z_at_300_k_w_per_m_k": [0.756, 0.696, 0.659], "by_temperature_w_per_m_k": {"100 K": 0.446, "150 K": 0.561, "200 K": 0.631, "250 K": 0.675, "300 K": 0.704, "400 K": 0.736, "500 K": 0.753, "600 K": 0.762}, "notes_on_the_results": {"cautions": ["In this cell, some interpolated modes away from Γ are imaginary, and are left out."]}}, "dielectric_response": {"method": "Perturbation theory in r²SCAN+rVV10 by our DFT code, on a shifted 2×2×2 mesh, with the ions' part from the harmonic modes at Γ. One soft mode can dominate that part in a cell.", "known_error": "These weren't themselves checked against measurements. In 356 oxide cells both constants were a median 2% above those of a method in VASP, whose static constant erred by about 25% against measured oxides. That one was 1.6 to 1.8 times too high for five of nine films with much La or Zr, and only 0.4 to 0.6 of the four highest measured constants, those of Nb₂O₅, SrTa₂O₆, LaLuO₃ and a bismuth borate.", "electronic_dielectric_constant": 4.17, "static_dielectric_constant": 27.9, "mean_born_charges_e": {"Ba": 2.75, "Hf": 4.44, "La": 4.01, "O": -2.64}}, "run_times": ["r²SCAN+rVV10 relaxation, perturbation theory with a field and Allen–Feldman sums in our DFT code (98 atoms): 841 s on 16 vCPUs (AMD EPYC)."]}